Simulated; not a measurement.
{"formula": "K2HgZn2Se4", "space_group": "C2/m", "property": "refractive index and optical absorption", "method": {"name": "r²SCAN+rVV10 by independent particles, moved to HSE06's gap, without excitons, local fields, phonons or spin–orbit coupling", "program": "dft", "known_error": "In our tests on 54 crystals with direct gaps over 1.2 eV, it missed the refractive index measured below the gap by 3% on average, while Abbe numbers were about a quarter too high, and absorption near the edge was often only half the measured."}, "notes": ["If p, d or f levels of Hg form a band edge, spin–orbit coupling mixes them, which can brighten a weak or forbidden transition, though not one that parity forbids, and can shrink the spread between polarisations.", "The onsets share the error of HSE06's gap. In our tests on 150 semiconductors to which it gave 1 to 4 eV, HSE06 missed the measured gap by 0.3 eV on average, and was up to about 1 eV too narrow in ionic ones.", "The remaining notes are on the crystal's structure and ground state.", "Without spin–orbit coupling, a narrow gap in r²SCAN+rVV10 of a compound of Sb, Te, Hg or Tl can be too wide as well as too narrow."], "caution": "Some of these results are doubtful; see the notes after them.", "values": {"refractive_index_at_long_wavelengths": 2.42, "electronic_permittivity": 5.86, "refractive_index_at_589_nm": 2.64, "refractive_index_at_589_nm_by_polarisation": {"at 43° from a": 2.48, "at 23° from c": 2.69, "along b": 2.73}, "birefringence_at_long_wavelengths": 0.183, "birefringence_at_589_nm": 0.248, "abbe_number": null, "onset_of_direct_absorption_at_1_per_μm_eV": 2.41, "onset_above_band_gap_eV": 0.93, "onset_of_direct_absorption_at_10_per_μm_eV": 3.21, "direct_absorption_at_589_nm_per_μm": 0.28, "efficiency_of_an_ideal_solar_cell_0.5_μm_thick_by_direct_absorption_percent": 11.6}, "structure": {"cell": {"a": 16.359, "b": 4.006, "c": 7.533, "beta": 109.68}, "sites": [["K", "4i", 0.1241, 0, 0.5299], ["Hg", "2a", 0, 0, 0], ["Zn", "4i", 0.3252, 0, 0.0105], ["Se", "4i", 0.2187, 0, 0.1948], ["Se", "4i", 0.4732, 0, 0.2277]], "relaxed_in": "r²SCAN+rVV10", "starting_structure": "a calculated one from the Alexandria database"}, "ground_state": {"method": "r²SCAN+rVV10", "program": "dft", "energy_above_hull_meV_per_atom": 31, "magnetic_order": "none"}, "notes_on_the_results": {"notes": ["Every transition is moved up by 0.40 eV, which makes the least direct gap 1.49 eV, as in HSE06. That is also its band gap.", "The transition across r²SCAN+rVV10's least direct gap, at Γ, is forbidden or nearly so: its Kane energy 2|p|²/m is under 0.01 eV. The first transition at that point whose mean Kane energy is 1 eV or more lies 0.87 eV higher.", "Direct absorption that is under 1 per μm, but can still matter in a thick piece, begins at the least direct gap of 1.49 eV.", "Some polarisation reaches 1 per μm at 2.37 eV, and at 2.56 eV all of them do, a spread of 0.19 eV. The first polarisation lies along b and the last at 34° from a, 90° apart.", "Up to 8 eV, the mean ε₂, smoothed by 0.1 eV, has a peak of 9.6 at 5.0 eV.", "Light of 589 nm lies above the direct gap, so the index there is the real part of a complex one, which we haven't tested and which can change fast with the wavelength. The mean index rises by 0.2498 from 656 to 486 nm, for an Abbe number of 6.6, which doesn't count, since the crystal absorbs at or near those wavelengths.", "Sunlight (AM1.5G) offers 29.5 mA/cm² above the band gap of 1.49 eV, of which a film 500 nm thick on a mirror, with no reflection at its front, absorbs 10.9. With only the radiative loss of a perfect absorber with that gap, a film's efficiency would be 11.6%."]}, "run_times": {"this_property": ["HSE06 single point with band energies (9 atoms, 80 k-points, bands at 3 k-points): 43 s on 16 vCPUs (Intel Xeon).", "r²SCAN+rVV10 single point with independent-particle optics (9 atoms, 80 k-points, 106 bands, k·p interpolation between the k-points): 93 s on 4 vCPUs (Intel Xeon).", "r²SCAN+rVV10 single point with independent-particle optics (9 atoms, 80 k-points, 1 k-point for the optics, 15 empty bands): 55 s on 4 vCPUs (Intel Xeon).", "Together these used 21 vCPU-minutes."]}}